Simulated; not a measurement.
{"property": "how strain changes a point defect's energies", "host": "zinc-blende CdTe", "formula": "CdTe", "defect": "Te on a site of Cd", "symbol": "Te_Cd", "method": "Plane-wave PAW DFT, in a supercell of 256 sites with one k-point away from Γ, Gaussian smearing of 0.01 eV and no symmetry, at 0 K and without vibrations, dispersion or spin–orbit coupling. Each charge starts from its own lowest site, structure and spin, which a search of many sites, rebonded shapes and random moves had found in r²SCAN and HSE06, without strain. Other low shapes or spins were tried again here, and any that came lower was taken. HSE06 relaxed the atoms to 0.005 eV/Å without strain, and to 0.01 at each strain of the series. DD-r²SCAN and r²SCAN each moved the atoms again, without strain. Each method has its own lattice and elastic constants, and its cutoff's middle is 390 eV in HSE06, 450 eV in DD-r²SCAN and 450 eV in r²SCAN. DD-r²SCAN is a dielectric-dependent global hybrid on r²SCAN, whose 13.3% of exact exchange is the inverse of r²SCAN's optical permittivity. Each relaxed cell was searched for lower electronic states, with an open shell's net spin held. A strained one starts from the unstrained structure and magnetic order, so another form may come lower under strain. Dipoles come from the stress less the perfect supercell's, averaged over the defect's own symmetry. Charged formation energies have Kumagai and Oba's correction, with r²SCAN's static permittivity and its slope in the strain. Their dipoles take the band edge's own slope, in place of the program's estimated offset.", "known_error": "Against measurements, and as a share of their mean size, HSE06 missed the volumes of 12 dopants in Si, Ge, GaAs and diamond by 20% on average, the pressure shifts of 16 levels in Si, Ge, GaAs and InP by 19%, and the traceless dipoles of 6 defects in Si and diamond by 26%, with every clear sign right. Most of those levels' shifts are largely the band's own. No other host was checked, and so no oxide or nitride.", "definitions": "Strain and stress are positive in tension. The conventional cell's a lies along x and its b in the plane of x and y, and tensors are listed as xx, yy, zz, yz, xz and xy. The elastic dipole is minus the formation energy's slope in the strain, with the atoms' chemical potentials fixed. The relaxation volume is that energy's slope in the pressure, where 1 Å³ is 6.24 meV/GPa. It's the crystal's change of volume at a fixed number of sites. An atom's listed neighbours are only its nearest, and may leave out bonds that are over about a tenth longer. A charged defect's values depend on where its electrons go, and have the Fermi level tied to the valence band's top unless they name the conduction band. Where a strain splits either edge, dipoles and slopes take its mean, while the series takes the highest valence state and the lowest conduction one. Under biaxial strain the crystal is a film on the named plane with a free face, and under uniaxial stress a bar along the named direction with free sides, both by linear elasticity. Slopes are for the printed orientation under each equivalent plane or direction. The series takes at each sign the one that lowers the energy most, as if the defect could turn. Each charge is oriented and turned by itself, so the difference of two charges' printed slopes needn't be a level's.", "notes": [], "host_crystal": {"space_group": "F-43m", "a_b_c_Å": {"HSE06": [6.564, 6.564, 6.564], "DD-r²SCAN": [6.542, 6.542, 6.542], "r²SCAN": [6.557, 6.557, 6.557]}, "volume_per_atom_Å3": {"HSE06": 35.35, "DD-r²SCAN": 34.99, "r²SCAN": 35.25}, "bulk_modulus_GPa": {"HSE06": 40, "DD-r²SCAN": 42, "r²SCAN": 40}, "elastic_constants_in_HSE06_GPa": {"C11": 52, "C12": 33, "C44": 20}, "band_gap_eV": {"HSE06": 1.5, "DD-r²SCAN": 1.83, "r²SCAN": 1.17}, "gap_under_pressure_meV_per_GPa": {"HSE06": 86.0, "DD-r²SCAN": 83.7, "r²SCAN": 79.7}, "dipole_to_add_per_unit_charge_for_the_conduction_band_in_HSE06_eV": [3.4, 3.4, 3.4, 0.0, 0.0, 0.0]}, "states": [{"charge": 2, "net_spin_μB": 0, "structure_in_HSE06": {"point_group_within_0.04_Å": "-43m", "in_words": "One Te has 4 Te at 2.95 Å, and lies on a site of Cd, which in the perfect crystal has 4 neighbours at a mean 2.84 Å.", "nearest_atoms_Å": ["Te 0.00 0.00 0.00", "Te -1.70 -1.70 -1.70", "Te -1.71 1.70 1.70", "Te 1.70 1.70 -1.71", "Te 1.70 -1.71 1.70"]}, "Bader_charges_and_volumes_in_HSE06": "Te +0.43 e and 35.5 Å³; the perfect host's Cd +0.63 e and 24.9 Å³; the perfect host's Te -0.63 e and 45.7 Å³", "elastic_dipole_eV": {"HSE06": [6.9, 6.9, 6.9, 0.0, 0.0, 0.0], "DD-r²SCAN": [7.2, 7.2, 7.2, 0.0, 0.0, 0.0], "r²SCAN": [7.0, 7.0, 7.0, 0.0, 0.0, 0.0]}, "relaxation_volume_Å3": {"HSE06": 27.9, "DD-r²SCAN": 27.6, "r²SCAN": 27.9}, "relaxation_volume_with_the_Fermi_level_at_the_conduction_band_Å3": {"HSE06": 55.4, "DD-r²SCAN": 54.4, "r²SCAN": 53.4}, "slopes_of_the_formation_energy": {"meV_per_%_of_biaxial_strain": {"(0 0 1), (0 1 0), (1 0 0)": {"HSE06": -48, "DD-r²SCAN": -48, "r²SCAN": -46}}, "meV_per_%_of_strain_under_uniaxial_stress": {"[1 1 0], [1 -1 0], [1 0 -1], [0 1 1], [0 1 -1], [1 0 1]": {"HSE06": -24, "DD-r²SCAN": -24, "r²SCAN": -23}}}}, {"charge": 1, "net_spin_μB": 1, "structure_in_HSE06": {"point_group_within_0.04_Å": "3m", "in_words": "One Te has 3 Te at 2.94 Å and 1 Te at 3.41 Å, and lies 0.58 Å from a site of Cd, which in the perfect crystal has 4 neighbours at a mean 2.84 Å. The largest moments, in μB, are 0.39 on Te and 0.37 on Te.", "nearest_atoms_Å": ["Te 0.00 0.00 0.00", "Te -2.13 1.43 1.43", "Te 1.43 -2.13 1.43", "Te 1.43 1.43 -2.13", "Te -1.97 -1.97 -1.97"]}, "Bader_charges_and_volumes_in_HSE06": "Te +0.31 e and 37.8 Å³", "elastic_dipole_eV": {"HSE06": [5.3, 5.3, 5.3, -0.2, -0.2, -0.2], "DD-r²SCAN": [5.5, 5.5, 5.5, -0.4, -0.4, -0.4], "r²SCAN": [5.4, 5.4, 5.4, -0.2, -0.2, -0.2]}, "relaxation_volume_Å3": {"HSE06": 21.4, "DD-r²SCAN": 20.9, "r²SCAN": 21.4}, "relaxation_volume_with_the_Fermi_level_at_the_conduction_band_Å3": {"HSE06": 35.2, "DD-r²SCAN": 34.3, "r²SCAN": 34.2}, "slopes_of_the_formation_energy": {"meV_per_%_of_biaxial_strain": {"(0 0 1), (0 1 0), (1 0 0)": {"HSE06": -37, "DD-r²SCAN": -36, "r²SCAN": -35}}, "meV_per_%_of_strain_under_uniaxial_stress": {"[1 1 0], [0 1 1], [1 0 1]": {"HSE06": -17, "DD-r²SCAN": -14, "r²SCAN": -15}, "[1 -1 0], [1 0 -1], [0 1 -1]": {"HSE06": -20, "DD-r²SCAN": -22, "r²SCAN": -20}}}}, {"charge": 0, "net_spin_μB": 0, "structure_in_HSE06": {"point_group_within_0.04_Å": "3m", "in_words": "One Te has 3 Te at 2.93 Å, and lies 1.01 Å from a site of Cd, which in the perfect crystal has 4 neighbours at a mean 2.84 Å.", "nearest_atoms_Å": ["Te 0.00 0.00 0.00", "Te 1.24 1.24 -2.35", "Te -2.35 1.24 1.24", "Te 1.24 -2.35 1.24"]}, "Bader_charges_and_volumes_in_HSE06": "Te +0.17 e and 38.5 Å³", "elastic_dipole_eV": {"HSE06": [4.3, 4.3, 4.3, 1.2, 1.2, 1.2], "DD-r²SCAN": [4.6, 4.6, 4.6, 1.2, 1.2, 1.2], "r²SCAN": [4.4, 4.4, 4.4, 1.2, 1.2, 1.2]}, "relaxation_volume_Å3": {"HSE06": 17.6, "DD-r²SCAN": 17.5, "r²SCAN": 17.4}, "slopes_of_the_formation_energy": {"meV_per_%_of_biaxial_strain": {"(0 0 1), (0 1 0), (1 0 0)": {"HSE06": -31, "DD-r²SCAN": -30, "r²SCAN": -29}}, "meV_per_%_of_strain_under_uniaxial_stress": {"[1 1 0], [0 1 1], [1 0 1]": {"HSE06": -27, "DD-r²SCAN": -27, "r²SCAN": -26}, "[1 -1 0], [1 0 -1], [0 1 -1]": {"HSE06": -3, "DD-r²SCAN": -3, "r²SCAN": -3}}}}], "levels": [{"transition": "(+2/+1)", "above_the_valence_band_eV": {"HSE06": 0.23, "DD-r²SCAN": 0.25, "r²SCAN": 0.01}, "growth_of_its_distance_from_the_valence_band_meV_per_GPa": {"HSE06": -40, "DD-r²SCAN": -42, "r²SCAN": -41}, "growth_of_its_distance_from_the_conduction_band_meV_per_GPa": {"HSE06": 126, "DD-r²SCAN": 126, "r²SCAN": 120}}, {"transition": "(+1/0)", "above_the_valence_band_eV": {"HSE06": 0.44, "DD-r²SCAN": 0.54, "r²SCAN": 0.27}, "growth_of_its_distance_from_the_valence_band_meV_per_GPa": {"HSE06": -24, "DD-r²SCAN": -21, "r²SCAN": -25}, "growth_of_its_distance_from_the_conduction_band_meV_per_GPa": {"HSE06": 110, "DD-r²SCAN": 105, "r²SCAN": 105}}], "agreement_of_the_methods": "Each of the defect's volumes and slopes has 3 methods. Of the 16 that aren't close to zero, they agree on every sign, and their range is a median 4% of the largest size. They agree on the order of the charges' volumes.", "series_in_HSE06": {"hydrostatic_pressure": {"volume_change_%": [-1.5, 0.0, 1.5], "pressure_GPa": [0.61, 0.0, -0.57], "band_gap_eV": [1.552, 1.501, 1.45], "charge_+2": {"change_in_formation_energy_meV": [104, 0, -102], "the_same_at_the_conduction_band_meV": [207, 0, -203], "mean_distance_from_Te_to_its_4_nearest_Te_Å": [2.942, 2.952, 2.96]}, "charge_+1": {"change_in_formation_energy_meV": [80, 0, -79], "the_same_at_the_conduction_band_meV": [131, 0, -129], "mean_distance_from_Te_to_its_3_nearest_Te_Å": [2.927, 2.936, 2.944]}, "charge_0": {"change_in_formation_energy_meV": [64, 0, -66], "mean_distance_from_Te_to_its_3_nearest_Te_Å": [2.922, 2.931, 2.939]}, "(+2/+1)_above_the_valence_band_eV": [0.205, 0.23, 0.254], "(+1/0)_above_the_valence_band_eV": [0.423, 0.438, 0.451]}, "biaxial_strain_on_(0 0 1)_unless_another_is_named": {"strain_%": [-2.0, -1.0, 0.0, 1.0, 2.0], "stress_GPa": [-0.88, -0.43, 0.0, 0.41, 0.79], "volume_change_per_unit_strain": 0.7, "band_gap_eV": [1.487, 1.497, 1.501, 1.427, 1.356], "rise_of_the_valence_top_beyond_its_mean_slope_meV": [56, 27, 0, 48, 92], "what_spin–orbit_coupling_would_add_to_that_rise_meV": [2, 1, 0, -23, -43], "charge_+2": {"change_in_formation_energy_meV": [198, 99, 0, 46, 78], "the_same_at_the_conduction_band_meV": [171, 92, 0, -101, -211], "mean_distance_from_Te_to_its_4_nearest_Te_Å": [2.943, 2.947, 2.952, 2.956, 2.96]}, "charge_+1": {"change_in_formation_energy_meV": [110, 59, 0, 7, 0], "the_same_at_the_conduction_band_meV": [97, 55, 0, -67, -144], "mean_distance_from_Te_to_its_3_nearest_Te_Å": [2.929, 2.932, 2.936, 2.939, 2.943]}, "charge_0": {"change_in_formation_energy_meV": [38, 25, 0, -35, -79], "mean_distance_from_Te_to_its_3_nearest_Te_Å": [2.923, 2.927, 2.931, 2.935, 2.938]}, "(+2/+1)_above_the_valence_band_eV": [0.143, 0.19, 0.23, 0.191, 0.152], "(+1/0)_above_the_valence_band_eV": [0.366, 0.405, 0.438, 0.396, 0.358]}, "uniaxial_stress_along_[1 1 0]_unless_another_is_named": {"strain_%": [-1.0, 0.0, 1.0], "stress_GPa": [-0.42, 0.0, 0.41], "volume_change_per_unit_strain": 0.35, "band_gap_eV": [1.472, 1.501, 1.464], "rise_of_the_valence_top_beyond_its_mean_slope_meV": [40, 0, 24], "what_spin–orbit_coupling_would_add_to_that_rise_meV": [-18, 0, -5], "charge_+2": {"change_in_formation_energy_meV": [100, 0, 20], "the_same_at_the_conduction_band_meV": [42, 0, -53], "mean_distance_from_Te_to_its_4_nearest_Te_Å": [2.949, 2.952, 2.954]}, "charge_+1": {"direction": ["[1 1 0]", null, "[1 -1 0]"], "change_in_formation_energy_meV": [54, 0, 0], "the_same_at_the_conduction_band_meV": [26, 0, -37], "mean_distance_from_Te_to_its_3_nearest_Te_Å": [2.936, 2.936, 2.939]}, "charge_0": {"direction": ["[1 -1 0]", null, "[1 1 0]"], "change_in_formation_energy_meV": [0, 0, -30], "mean_distance_from_Te_to_its_3_nearest_Te_Å": [2.928, 2.931, 2.932]}, "(+2/+1)_above_the_valence_band_eV": [0.185, 0.23, 0.21], "(+1/0)_above_the_valence_band_eV": [0.384, 0.438, 0.409]}}, "run_times": ["HSE06 relaxation and search for lower states of the perfect supercell, in the DFT code (256 atoms): 171 s on one H100.", "HSE06 relaxation and search for lower states, in the DFT code, 3 runs (256 atoms): 186 to 215 s each on one H100.", "HSE06 relaxations and searches for lower states under strain of the perfect supercell, in the DFT code, 4 runs (256 atoms): 313 to 651 s each on one H100.", "HSE06 relaxations and searches for lower states under strain, in the DFT code, 3 runs (256 atoms): 1,379 to 1,497 s each on one H100.", "r²SCAN relaxation and search for lower states of the perfect supercell, in the DFT code (256 atoms): 874 s on 32 vCPUs (Intel Xeon).", "r²SCAN relaxation, in the DFT code, 2 runs (256 atoms): 439 to 537 s each on 32 vCPUs (AMD EPYC 9755, Intel Xeon 6975P-C).", "DD-r²SCAN relaxation and search for lower states of the perfect supercell, in the DFT code (256 atoms): 246 s on one H100.", "DD-r²SCAN relaxation and search for lower states, in the DFT code, 3 runs (256 atoms): 286 to 331 s each on one H100.", "r²SCAN relaxation and search for lower states, in the DFT code, 3 runs (256 atoms): 952 to 1,928 s each on 32 vCPUs (AMD EPYC 9755)."]}